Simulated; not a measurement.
{"material": "amorphous SiO₂/largely crystalline HfO₂ with an oxide layer of 50% Hg and 50% Ta", "family": "dipole layers between amorphous silica and largely crystalline hafnia", "design": {"dopant": "Hg", "codopant": "Ta", "share": 50}, "added_cations_1e14_per_cm2": {"Hg": 3.63, "Ta": 3.63}, "method": "Learned potentials made this structure. NEP89 quenched the two films, and PET-MAD relaxed them, and then, with every mass set to 25 u, melted the middle of the stack at 5000 K, held it at 3200 K for 4.5 ps, cooled it to 1400 K in 9 ps and then to 100 K, and relaxed it. r²SCAN at 500 eV (PAW, Γ point, dipole correction) then relaxed it for up to 12 steps, towards 0.12 eV/Å. Atoms tagged 0 stayed where the potentials put them, and those tagged 2 moved as one body. The undoped stacks' and crystalline oxides' values were calculated beforehand in the DFT code, with the same PAW files. A threshold shift is the vacuum step of a blank, which is the same stack with a layer of HfO₂, less this stack's.", "check_against_measurements": "This method missed its check: for six elements, differences between mean shifts were 0.32 V off, where 0.25 was allowed and predicting no change gives 0.44. That supports a large change's direction, and not its size. The other quantities are unchecked. No measured shift was compared for Hg.", "limits": "There is no silicon channel, gate metal or fixed charge, and the layer was put at the interface by hand. The potentials have no explicit long-range electrostatics. PET-MAD's energies favour large dipoles more than r²SCAN's do, so it probably exaggerates differences between layers. The slab's free faces can set its gap. The melt's height is fixed by an assumed volume for each oxide, which the added thickness mostly repeats.", "note": "This is one small glass. Its step scatters from glass to glass by 0.6 to 1.2 V, depending on the layer, so only the mean of many is a prediction. A state's shares are as the DFT code divides it among the atoms, and another division would give other shares.", "zero_of_the_shifts": "The blank only adds HfO₂ to HfO₂, which should shift nothing, yet its vacuum step lies 0.26 ± 0.05 V from that of the stack with no layer, for an unknown cause. So the zero of these shifts is unsure by about that much, and those from the blank were mostly more negative than the measured ones.", "r2SCAN": {"vacuum_step_hafnia_less_silica_eV": -0.162, "slab_gap_eV": 0.548, "highest_filled_state_shares": {"O": 0.92, "Si": 0.0, "Hf": 0.05, "Hg": 0.03, "Ta": 0.0}, "lowest_empty_state_shares": {"O": 0.46, "Si": 0.03, "Hf": 0.0, "Hg": 0.49, "Ta": 0.02}, "threshold_shift_V": -1.067, "largest_force_left_eV_per_angstrom": 1.787, "dopants": {"Hg": {"effective_coordination_number": 2.79, "oxygen_bond_angstrom": 2.126, "share_of_its_oxygens_on_Si": 0.2, "share_of_its_oxygens_on_Hf": 0.5}, "Ta": {"effective_coordination_number": 5.23, "oxygen_bond_angstrom": 1.955, "share_of_its_oxygens_on_Si": 0.14, "share_of_its_oxygens_on_Hf": 0.71}}, "Si_O_Si_bridges": 45, "oxygens_on_one_Si": 6, "O_O_bonds": 0}, "structure_from_the_learned_potentials": {"cell_angstrom": [10.5, 10.5, 30.0], "elements": "O Si O O Si Si O O O O O Si O Si O Si O O Si O O O O Si Si O Si O Si O Si O O O Si Si O O Si O O O Si O Si O Si Si Si O O O Si Si O O O Si O O O O O O O Si O O O O O O O O O Hf Hf O O O O O O O O Hf O O O O O O O Hf O O O O O O Hf Hf O O O O Hf O Hf Hf O O O Hf Hf O O O O Hf O O O Hf O Hf O O O Hf Hf Hf O Hf O Hf O Hf Hf Hf Hf O O Hf O Hg O Hg O O O O O Ta Ta O O O O Hg Ta O O O Ta Hg", "tags": "1000001100100110001011011011110010101011100100010011000011100010000010102122111222221221122212122111122111111221111212211121222222222211112211111111111111111111111111", "positions_angstrom": [[8.372, 9.463, 9.862], [5.124, 1.172, 6.481], [5.323, 3.706, 8.819], [8.865, 1.651, 6.184], [7.66, 2.62, 6.703], [10.136, 1.412, 7.154], [6.92, 1.749, 13.088], [3.61, 0.537, 10.529], [8.237, 4.099, 6.451], [4.528, 6.225, 8.825], [10.124, 9.397, 12.014], [8.641, 9.618, 8.311], [7.549, 8.554, 5.46], [3.272, 1.099, 12.016], [3.226, 2.708, 12.023], [0.167, 6.698, 8.845], [8.772, 8.165, 7.609], [3.753, 8.69, 9.286], [2.864, 9.96, 9.621], [9.89, 0.076, 8.033], [9.609, 3.491, 10.647], [4.634, 0.696, 12.762], [0.75, 8.021, 8.049], [9.81, 7.795, 11.798], [0.682, 10.401, 11.377], [2.434, 0.303, 8.345], [7.291, 8.757, 10.859], [6.386, 10.2, 15.099], [2.341, 3.669, 11.085], [3.351, 4.624, 10.282], [5.025, 7.752, 8.87], [9.002, 6.321, 5.641], [6.107, 1.749, 10.548], [10.246, 2.674, 8.183], [9.953, 2.426, 14.705], [6.013, 2.256, 9.016], [0.516, 1.306, 15.196], [3.163, 4.462, 7.422], [0.046, 2.485, 9.786], [1.166, 4.298, 11.994], [6.601, 9.917, 11.715], [3.552, 1.296, 6.101], [1.809, 5.321, 7.12], [1.806, 0.506, 12.419], [9.44, 5.14, 6.669], [1.423, 5.681, 8.673], [2.34, 0.419, 6.735], [10.091, 3.777, 12.186], [8.935, 7.883, 6.001], [7.305, 10.165, 7.587], [1.548, 9.449, 10.379], [9.986, 2.405, 13.048], [4.047, 4.688, 8.814], [1.264, 8.144, 6.5], [5.156, 1.198, 8.119], [0.493, 4.634, 6.399], [6.189, 7.952, 9.975], [6.101, 0.942, 12.002], [10.418, 1.033, 10.494], [9.471, 5.82, 8.147], [0.996, 1.225, 6.33], [10.416, 8.448, 5.596], [9.405, 4.933, 13.029], [2.024, 6.709, 6.253], [6.22, 2.295, 5.991], [6.49, 9.203, 6.538], [7.465, 2.416, 8.307], [5.609, 8.139, 7.394], [10.312, 7.131, 10.357], [2.268, 9.375, 6.213], [1.618, 2.835, 9.898], [5.518, 10.246, 5.804], [4.444, 5.038, 24.49], [7.984, 10.115, 19.18], [6.929, 10.287, 22.723], [8.404, 3.287, 24.11], [9.682, 6.638, 20.418], [3.026, 8.673, 20.166], [8.234, 5.09, 20.492], [1.679, 3.284, 22.724], [4.446, 8.536, 24.487], [6.926, 3.288, 22.727], [9.651, 3.296, 22.522], [4.447, 1.537, 24.487], [5.192, 3.751, 18.758], [5.814, 5.038, 23.017], [4.404, 10.289, 22.53], [7.712, 3.212, 19.044], [2.606, 3.557, 19.01], [1.679, 6.784, 22.726], [2.004, 1.532, 24.537], [9.699, 1.539, 24.476], [3.299, 4.653, 16.758], [0.565, 5.034, 23.009], [9.194, 6.543, 15.352], [7.258, 8.538, 24.538], [2.003, 5.032, 24.539], [5.587, 1.565, 20.803], [0.064, 3.889, 15.099], [2.461, 6.416, 18.973], [4.044, 3.503, 20.49], [0.568, 8.533, 23.007], [4.4, 6.789, 22.532], [5.364, 10.216, 18.859], [6.092, 1.768, 17.324], [0.574, 0.17, 18.825], [8.795, 7.051, 17.205], [0.031, 7.155, 13.057], [3.949, 6.784, 20.381], [0.569, 1.533, 23.006], [7.259, 1.536, 24.537], [3.006, 7.879, 16.469], [7.506, 5.495, 17.611], [9.698, 10.413, 20.319], [9.411, 3.324, 20.351], [2.004, 8.535, 24.538], [2.739, 1.496, 17.502], [6.928, 6.787, 22.728], [1.681, 10.284, 22.721], [6.584, 1.592, 15.09], [4.877, 2.66, 15.254], [3.103, 5.099, 21.03], [9.697, 5.039, 24.483], [6.834, 1.334, 19.188], [9.699, 8.536, 24.478], [8.405, 6.785, 24.111], [4.399, 3.292, 22.532], [9.652, 6.788, 22.522], [7.257, 5.037, 24.54], [3.149, 3.283, 24.116], [8.405, 10.285, 24.108], [5.816, 1.536, 23.016], [9.655, 10.288, 22.522], [3.151, 10.283, 24.113], [10.494, 8.536, 20.828], [4.271, 2.805, 17.06], [1.09, 5.912, 16.335], [1.393, 5.03, 18.098], [3.151, 6.783, 24.116], [5.817, 8.537, 23.015], [6.552, 8.51, 18.9], [5.472, 6.677, 19.011], [5.62, 4.942, 20.92], [4.214, 10.219, 20.466], [8.496, 2.156, 15.35], [1.684, 8.443, 18.216], [10.185, 6.094, 18.532], [3.549, 7.447, 12.272], [7.183, 8.214, 17.074], [0.191, 3.149, 18.683], [10.175, 8.578, 17.254], [0.417, 1.638, 20.859], [2.056, 6.033, 14.098], [1.617, 1.796, 19.004], [6.744, 4.939, 19.179], [3.026, 1.433, 20.31], [8.159, 7.481, 19.452], [8.443, 1.527, 20.627], [8.168, 7.737, 11.757], [5.645, 8.388, 14.962], [0.088, 5.736, 14.428], [5.549, 8.57, 20.912], [4.789, 6.576, 14.82], [0.257, 4.945, 20.909], [3.117, 6.246, 15.647], [10.465, 10.184, 16.125]]}, "structure_after_r2SCAN": {"cell_angstrom": [10.5, 10.5, 30.0], "elements": "O Si O O Si Si O O O O O Si O Si O Si O O Si O O O O Si Si O Si O Si O Si O O O Si Si O O Si O O O Si O Si O Si Si Si O O O Si Si O O O Si O O O O O O O Si O O O O O O O O O Hf Hf O O O O O O O O Hf O O O O O O O Hf O O O O O O Hf Hf O O O O Hf O Hf Hf O O O Hf Hf O O O O Hf O O O Hf O Hf O O O Hf Hf Hf O Hf O Hf O Hf Hf Hf Hf O O Hf O Hg O Hg O O O O O Ta Ta O O O O Hg Ta O O O Ta Hg", "tags": "1000001100100110001011011011110010101011100100010011000011100010000010102122111222221221122212122111122111111221111212211121222222222211112211111111111111111111111111", "positions_angstrom": [[8.349, 9.455, 9.858], [5.124, 1.172, 6.481], [5.323, 3.706, 8.819], [8.865, 1.651, 6.184], [7.66, 2.62, 6.703], [10.136, 1.412, 7.154], [7.056, 1.777, 13.038], [3.617, 0.539, 10.532], [8.237, 4.099, 6.451], [4.528, 6.225, 8.825], [10.094, 9.445, 11.977], [8.641, 9.618, 8.311], [7.549, 8.554, 5.46], [3.312, 1.074, 12.031], [3.218, 2.698, 12.01], [0.167, 6.698, 8.845], [8.772, 8.165, 7.609], [3.753, 8.69, 9.286], [2.866, 9.962, 9.62], [9.89, 0.076, 8.033], [9.662, 3.548, 10.612], [4.691, 0.745, 12.768], [0.75, 8.021, 8.049], [9.834, 7.83, 11.772], [0.709, 10.41, 11.378], [2.434, 0.303, 8.345], [7.292, 8.752, 10.872], [6.578, 10.27, 15.079], [2.322, 3.63, 11.078], [3.399, 4.69, 10.383], [5.025, 7.752, 8.87], [9.002, 6.321, 5.641], [6.102, 1.772, 10.551], [10.246, 2.674, 8.183], [10.232, 2.508, 14.646], [6.013, 2.256, 9.016], [0.911, 1.5, 15.073], [3.163, 4.462, 7.422], [0.072, 2.512, 9.766], [1.202, 4.376, 11.932], [6.593, 9.919, 11.712], [3.552, 1.296, 6.101], [1.809, 5.321, 7.12], [1.845, 0.485, 12.426], [9.44, 5.14, 6.669], [1.423, 5.681, 8.673], [2.34, 0.419, 6.735], [10.109, 3.861, 12.157], [8.935, 7.883, 6.001], [7.305, 10.165, 7.587], [1.555, 9.449, 10.38], [10.125, 2.477, 12.986], [4.047, 4.688, 8.814], [1.264, 8.144, 6.5], [5.156, 1.198, 8.119], [0.493, 4.634, 6.399], [6.165, 7.916, 10.019], [6.168, 0.972, 12.02], [10.5, 1.075, 10.49], [9.471, 5.82, 8.147], [0.996, 1.225, 6.33], [10.416, 8.448, 5.596], [9.478, 5.048, 12.986], [2.024, 6.709, 6.253], [6.22, 2.295, 5.991], [6.49, 9.203, 6.538], [7.465, 2.416, 8.307], [5.609, 8.139, 7.394], [10.276, 7.156, 10.326], [2.268, 9.375, 6.213], [1.667, 2.893, 9.818], [5.518, 10.246, 5.804], [4.941, 5.273, 24.408], [8.476, 10.358, 19.114], [7.425, 10.522, 22.64], [8.9, 3.523, 24.027], [10.179, 6.885, 20.356], [3.559, 8.904, 19.964], [8.731, 5.338, 20.395], [2.175, 3.519, 22.641], [4.943, 8.771, 24.404], [7.422, 3.524, 22.644], [10.147, 3.531, 22.44], [4.943, 1.772, 24.404], [5.724, 3.942, 18.682], [6.31, 5.273, 22.934], [4.9, 10.524, 22.447], [8.248, 3.437, 18.943], [3.182, 3.74, 18.785], [2.175, 7.019, 22.643], [2.501, 1.767, 24.454], [10.195, 1.774, 24.393], [4.016, 4.927, 16.574], [1.062, 5.27, 22.926], [9.642, 6.705, 15.319], [7.755, 8.774, 24.455], [2.5, 5.267, 24.456], [6.067, 1.808, 20.721], [0.304, 4.006, 14.964], [3.061, 6.616, 18.805], [4.555, 3.724, 20.41], [1.065, 8.768, 22.924], [4.896, 7.025, 22.449], [5.879, 10.471, 18.793], [6.525, 1.956, 17.234], [0.977, 0.44, 18.695], [9.272, 7.312, 17.187], [0.234, 7.203, 12.915], [4.514, 6.998, 20.297], [1.065, 1.769, 22.923], [7.756, 1.772, 24.454], [3.584, 8.009, 16.244], [8.036, 5.722, 17.526], [10.172, 10.656, 20.257], [9.903, 3.563, 20.288], [2.501, 8.77, 24.455], [3.209, 1.619, 17.439], [7.424, 7.022, 22.645], [2.178, 10.52, 22.638], [6.886, 1.656, 15.105], [5.252, 2.82, 15.183], [3.603, 5.311, 20.873], [10.194, 5.275, 24.4], [7.338, 1.583, 19.131], [10.195, 8.771, 24.395], [8.901, 7.021, 24.028], [4.895, 3.528, 22.449], [10.148, 7.023, 22.439], [7.753, 5.272, 24.458], [3.646, 3.518, 24.033], [8.901, 10.521, 24.025], [6.312, 1.772, 22.933], [10.151, 10.523, 22.439], [3.647, 10.518, 24.031], [11.002, 8.778, 20.727], [4.719, 2.979, 17.034], [1.601, 5.979, 16.166], [1.892, 5.256, 18.099], [3.647, 7.018, 24.033], [6.313, 8.773, 22.932], [7.052, 8.765, 18.806], [6.027, 6.902, 18.928], [6.101, 5.189, 20.823], [4.724, 10.464, 20.388], [8.818, 2.17, 15.316], [2.201, 8.679, 18.229], [10.727, 6.347, 18.463], [3.911, 5.853, 12.193], [7.702, 8.467, 16.99], [0.717, 3.416, 18.634], [10.857, 8.678, 17.082], [0.914, 1.869, 20.763], [2.352, 6.029, 13.874], [2.087, 2.001, 18.932], [7.251, 5.154, 19.085], [3.506, 1.666, 20.228], [8.704, 7.754, 19.33], [8.925, 1.772, 20.57], [8.183, 7.746, 11.78], [5.751, 8.592, 14.552], [0.351, 5.81, 14.298], [6.024, 8.789, 20.815], [4.778, 6.84, 14.061], [0.77, 5.188, 20.801], [3.439, 6.372, 15.52], [11.034, 10.346, 16.038]]}, "run_times": ["melt and quench of 2 cells with the learned potential PET-MAD, 64 runs (166 atoms): 2,967 to 5,848 s each on 4 vCPUs (AMD EPYC, Intel Xeon).", "r²SCAN relaxation, 120 runs (166 atoms): 178 to 1,209 s each on 16 vCPUs (AMD EPYC, Intel Xeon).", "HSE06 single point, 3 runs (166 atoms): 631 to 930 s each on 16 vCPUs (AMD EPYC, Intel Xeon)."]}